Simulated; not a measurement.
{"formula": "Y12Co6Ge", "space_group": "Im-3", "property": "plasma frequency and Fermi velocity", "method": {"name": "r²SCAN", "program": "The DFT code and BoltzTraP2 26.3.1", "known_error": "In our tests on 28 metals, its plasma frequencies missed the measured ones by 13% in the median and were mostly too high, most of all in the magnets Fe and FeSn, at 1.7 and 2.6 times the measured."}, "notes": ["BoltzTraP2 interpolated the bands from 213 irreducible k-points. The sums over the Fermi surface are at 300 K, without spin–orbit coupling. The plasma frequency is Drude's, unscreened. All electrons are taken to have one mean free path λ, which isn't calculated. Correlations that make electrons heavier are left out.", "These are the figures of the magnetic order that is given, and can change much with that order.", "The remaining notes are on the crystal's structure and ground state.", "r²SCAN puts the magnetic metals Cr, Fe and Co too low in energy beside many of their compounds, so one that has been made can seem unstable, most of all where that element is among its competing phases.", "r²SCAN can give a metal moments that are too large, or that the real one lacks, and can choose the wrong order."], "values": {"plasma_frequency_eV": 1.0, "rms_fermi_velocity_1e5_m_per_s": 1.38, "resistivity_times_mean_free_path_1e-16_ohm_m2": 77.2, "spin_polarisation_of_current_percent": 38}, "structure": {"cell": {"a": 9.659}, "sites": [["Y", "24g", 0, 0.1928, 0.3], ["Co", "12e", 0.1115, 0, 0.5], ["Ge", "2a", 0, 0, 0]], "relaxed_in": "r²SCAN", "starting_structure": "a calculated one from the Alexandria database"}, "ground_state": {"method": "r²SCAN", "program": "dft", "energy_above_hull_meV_per_atom": 42, "magnetic_order": "ferrimagnetic"}, "notes_on_the_results": {"notes": ["The mean plasma frequency is 0.83 eV for the majority spin and 0.55 eV for the minority spin, which add in squares. In these sums the two spins have 0.25 and 0.23 states per eV and atom, with root-mean-square velocities of 1.59 and 1.11 × 10⁵ m/s. With one relaxation time, the current's spin polarisation is 38%, in favour of the majority spin."]}, "run_times": {"this_property": ["r²SCAN single point with band energies, 7 runs (19 atoms, 6×6×6 k-mesh, spin-polarised): from 21 s (bands at 18 k-points) to 2.0 min (bands at 320 k-points) on 16 vCPUs, summing to 9.2 min.", "BoltzTraP2, band interpolation and Boltzmann transport, 4 runs (19 atoms): from 4 s (21 bands, 18 irreducible k-points) to 5 s (21 bands, 213 irreducible k-points) on 4 vCPUs, summing to 18 s.", "Together these used 2.5 vCPU-hours."]}}